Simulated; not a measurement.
{"formula": "LiIn(IO3)4", "space_group": "P-1", "property": "effective masses", "method": {"name": "r²SCAN+rVV10 without spin–orbit coupling or phonons, as the bare bands' conductivity masses, averaged over each edge's carriers at 300 K", "program": "The DFT code and BoltzTraP2 26.3.1", "known_error": "We have no test on bands as narrow as its holes', whose masses depend strongly on the functional, and whose real carriers often hop as small polarons, while in our tests the electrons' masses of 12 semiconductors were 8% off HSE06's."}, "notes": ["A carrier's mass is the harmonic mean over directions.", "The distance to the next band is the least at one k-point, among the states within 0.1 eV of the edge.", "Spin–orbit coupling on its heavy atoms can change the masses markedly.", "Coordinates of k are in the reciprocal axes of the conventional cell.", "The remaining notes are on the crystal's structure and ground state.", "The gap in r²SCAN+rVV10 is typically 20 to 30% too narrow, by our tests."], "values": {"electron_mass_mₑ": 1.3, "electron_masses_by_direction_mₑ": {"at 11° from [1−10]": 0.99, "at 17° from [101]": 1.5, "at 29° from [11−1]": 1.6}, "electron_mass_within_layers_mₑ": 1.2, "electron_density_of_states_mass_mₑ": 1.9, "effective_density_of_conduction_states_at_300_K_per_cm3": 6.5e+19, "conduction_bottom_at": "near k = (0.42, 0.4, −0.12)", "distance_to_the_next_conduction_band_eV": 0.41, "hole_mass_mₑ": 5.2, "hole_masses_by_direction_mₑ": {"at 17° from the normal to the bc plane": 2.5, "at 15° from c": 8.0, "at 9° from the normal to the ac plane": 16}, "hole_mass_within_layers_mₑ": 4.5, "hole_density_of_states_mass_mₑ": 5.3, "effective_density_of_valence_states_at_300_K_per_cm3": 3.1e+20, "valence_top_at": "zone-boundary point k = (0.5, 0.5, 0)", "distance_to_the_next_valence_band_eV": 0.14}, "structure": {"cell": {"a": 4.829, "b": 6.463, "c": 8.531, "alpha": 85.91, "beta": 89.75, "gamma": 88.94}, "sites": [["Li", "1a", 0, 0, 0], ["In", "1c", 0, 0.5, 0], ["I", "2i", 0.013, 0.7988, 0.6577], ["I", "2i", 0.4913, 0.7227, 0.2625], ["O", "2i", 0.1436, 0.7661, 0.8626], ["O", "2i", 0.2097, 0.0327, 0.6043], ["O", "2i", 0.2441, 0.6144, 0.5727], ["O", "2i", 0.2536, 0.2665, 0.8962], ["O", "2i", 0.2827, 0.5123, 0.1913], ["O", "2i", 0.2788, 0.9384, 0.1878]], "relaxed_in": "r²SCAN+rVV10", "starting_structure": "a calculated one from the Materials Project"}, "ground_state": {"method": "r²SCAN+rVV10", "program": "dft", "energy_above_hull_meV_per_atom": 0, "magnetic_order": "none"}, "run_times": {"this_property": ["r²SCAN+rVV10 single point with band energies, 5 runs (18 atoms, 36 k-points): from 13 s (bands at 106 k-points) to 21 s (bands at 320 k-points) on 16 vCPUs (AMD EPYC), summing to 93 s.", "r²SCAN+rVV10 single point with band energies (18 atoms, 36 k-points, bands at 1 k-point): 14 s on 4 vCPUs (AMD EPYC).", "BoltzTraP2, band interpolation and Boltzmann transport (18 atoms, 5 bands, 631 irreducible k-points): 6 s on 4 vCPUs (AMD EPYC).", "Together these used 26 vCPU-minutes."]}}